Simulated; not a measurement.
{"formula": "BaCaGeSe4", "space_group": "P2_1/m", "property": "spin–orbit splittings at the band edges", "method": {"name": "r²SCAN with spin–orbit coupling", "program": "dft", "known_error": "In our tests on 11 semiconductors with no atom heavier than tellurium, r²SCAN's split-off energies were typically 5% under the measured ones (in Carrier and Wei, arXiv:cond-mat/0403409), while its gaps are usually too narrow, and its spin splittings have had only one test against measurement (Sakano et al., arXiv:1205.3005)."}, "notes": ["The bands, and so the gap, were made self-consistent with spin–orbit coupling, with no atom moved.", "The crystal has an inversion, which with time reversal keeps every level twofold, so no band's spins are split.", "Coordinates of k are in the reciprocal axes of the conventional cell.", "The remaining notes are on the crystal's structure and ground state.", "The gap in r²SCAN+rVV10 is typically 20 to 30% too narrow, by our tests."], "values": {"r²SCAN_gap_without_the_coupling_eV": 1.93, "r²SCAN_gap_with_the_coupling_eV": 1.9, "valence_top_at": "Γ", "conduction_bottom_at": "zone-boundary point k = (0.5, 0, 0)", "valence_spin_splitting_meV": 0, "valence_spin_splitting_coefficient_α_eV_Å": 0, "conduction_spin_splitting_meV": 0, "conduction_spin_splitting_coefficient_α_eV_Å": 0}, "structure": {"cell": {"a": 6.888, "b": 7.008, "c": 8.628, "beta": 107.53}, "sites": [["Ba", "2e", 0.2515, 0.25, 0.0622], ["Ca", "2e", 0.2369, 0.25, 0.5585], ["Ge", "2e", 0.7802, 0.25, 0.6819], ["Se", "2e", 0.575, 0.25, 0.4137], ["Se", "2e", 0.5924, 0.25, 0.869], ["Se", "4f", 0.0062, 0.5088, 0.7316]], "relaxed_in": "r²SCAN+rVV10", "starting_structure": "a calculated one from the Alexandria database"}, "ground_state": {"method": "r²SCAN+rVV10", "program": "dft", "energy_above_hull_meV_per_atom": 31, "magnetic_order": "none"}, "notes_on_the_results": {"notes": ["Without the coupling, neither edge is a threefold level that lies clear of the other bands, so no split-off energy is given."]}, "run_times": {"this_property": ["r²SCAN single point, 2 runs (14 atoms): 14 s (24 k-points) and 31 s (96 k-points) on 4 vCPUs (AMD EPYC).", "r²SCAN single point with band energies (14 atoms, 24 k-points, bands at 76 k-points): 15 s on 16 vCPUs (AMD EPYC).", "r²SCAN single point with band energies (14 atoms, 24 k-points, bands at 10 k-points): 17 s on 4 vCPUs (AMD EPYC).", "r²SCAN+SOC single point with band energies (14 atoms, 24 k-points, with a search for the band edges over many further k-points): 23 s on 16 vCPUs (AMD EPYC).", "Together these used 14 vCPU-minutes."]}}